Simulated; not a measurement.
{"series": "Substitutes for Si, and its vacancy, at the 90° Shockley partial (Si core; double period) in 3C-SiC", "what_changes": "the defect", "about": "These values are gathered from the members' own records, and the series may have further members that aren't given here. A pair of members is compared in the methods that have both. The methods disagree on it if two put it in opposite orders, each by more than any stated margin, and it's otherwise too close to tell if one is within that margin. Signs are counted likewise. A percentage is null where the mean size is within the margin. Agreement between methods doesn't show that they're right.", "quantities": [{"quantity": "the binding energy at the best place found, with the Fermi level at mid-gap unless a note says otherwise, in eV (positive for attraction)", "methods_and_checks": ["Plane-wave PAW DFT, on periodic arrays of dislocations 1 to 4 nm apart. r²SCAN relaxed the structures, and the other methods are single points. This kind of calculation missed its small check against measurements. In Si, r²SCAN binds neutral O 44% and neutral B 90% more strongly than measured, and neutral Au 53% more weakly, though measurements average over sites. A weaker check of sites, mostly against images of nitride alloys, passed with 9 of 10: in eight cases in GaN, AlN and diamond (four from one experiment) r²SCAN puts the solute on the observed side of the core, as its size alone would, and in GaN it picks the dislocation that gathers more Al, but not the one that gathers more Mg. Binding energies in other hosts, and the charge levels, are unchecked."], "members": [{"member": "vacancy", "note": "Its charge is +2 at the core and +2 in the perfect crystal.", "r²SCAN": 3.17, "HSE06": 3.02, "dielectric-dependent r²SCAN hybrid": 3.22}, {"member": "Be", "note": "Its charge is 0 at the core and −1 in the perfect crystal.", "r²SCAN": 2.82, "HSE06": 3.06, "dielectric-dependent r²SCAN hybrid": 2.94}, {"member": "B", "note": "Its charge is +1 at the core and −1 in the perfect crystal.", "r²SCAN": 1.82, "HSE06": 2.05, "dielectric-dependent r²SCAN hybrid": 1.99}, {"member": "C", "r²SCAN": 1.51, "HSE06": 1.44, "dielectric-dependent r²SCAN hybrid": 1.53}, {"member": "N", "note": "Its charge is +1 at the core and +1 in the perfect crystal. The guest has left its site and is bonded to Si, as when it changes places with a neighbour, both at the core and in the perfect crystal.", "r²SCAN": 2.06, "HSE06": 1.97, "dielectric-dependent r²SCAN hybrid": 2.12}, {"member": "Mg", "note": "Its charge is 0 at the core and −1 in the perfect crystal.", "r²SCAN": 2.54, "HSE06": 2.81, "dielectric-dependent r²SCAN hybrid": 2.69}, {"member": "Al", "note": "Its charge is +1 at the core and −1 in the perfect crystal.", "r²SCAN": 0.66, "HSE06": 0.93, "dielectric-dependent r²SCAN hybrid": 0.78}, {"member": "P", "note": "Its charge is +1 at the core and +1 in the perfect crystal.", "r²SCAN": 0.72, "HSE06": 0.68, "dielectric-dependent r²SCAN hybrid": 0.73}, {"member": "Sc", "note": "Its charge is +1 at the core and −1 in the perfect crystal.", "r²SCAN": 2.34, "HSE06": 2.52, "dielectric-dependent r²SCAN hybrid": 2.41}, {"member": "Ti", "r²SCAN": 0.83, "HSE06": 0.82, "dielectric-dependent r²SCAN hybrid": 0.85}, {"member": "V", "note": "Its charge is 0 at the core and +1 in the perfect crystal.", "r²SCAN": 0.64, "HSE06": 0.77, "dielectric-dependent r²SCAN hybrid": 0.86}, {"member": "Cr", "note": "Its charge is +1 at the core and 0 in the perfect crystal.", "r²SCAN": 0.92, "HSE06": 1.19, "dielectric-dependent r²SCAN hybrid": 1.12}, {"member": "Fe", "note": "Its charge is 0 at the core and −1 in the perfect crystal.", "r²SCAN": 1.86, "HSE06": 1.89, "dielectric-dependent r²SCAN hybrid": 1.82}, {"member": "Ni", "note": "Its charge is 0 at the core and −1 in the perfect crystal.", "r²SCAN": 2.49, "HSE06": 2.4, "dielectric-dependent r²SCAN hybrid": 2.28}, {"member": "Cu", "r²SCAN": 2.74, "HSE06": 2.92, "dielectric-dependent r²SCAN hybrid": 2.86}, {"member": "Ga", "note": "Its charge is +1 at the core and −1 in the perfect crystal.", "r²SCAN": 0.9, "HSE06": 1.15, "dielectric-dependent r²SCAN hybrid": 1.01}, {"member": "Ge", "r²SCAN": 0.3, "HSE06": 0.28, "dielectric-dependent r²SCAN hybrid": 0.29}, {"member": "As", "note": "Its charge is +1 at the core and +1 in the perfect crystal.", "r²SCAN": 0.91, "HSE06": 0.86, "dielectric-dependent r²SCAN hybrid": 0.91}, {"member": "Nb", "note": "Its charge is +1 at the core and +1 in the perfect crystal.", "r²SCAN": 0.96, "HSE06": 0.91, "dielectric-dependent r²SCAN hybrid": 0.96}, {"member": "Mo", "note": "Its charge is +1 at the core and +1 in the perfect crystal.", "r²SCAN": 1.04, "HSE06": 0.96, "dielectric-dependent r²SCAN hybrid": 1.02}, {"member": "In", "note": "Its charge is +1 at the core and −1 in the perfect crystal.", "r²SCAN": 1.09, "HSE06": 1.31, "dielectric-dependent r²SCAN hybrid": 1.18}, {"member": "Sn", "r²SCAN": 0.93, "HSE06": 0.92, "dielectric-dependent r²SCAN hybrid": 0.95}, {"member": "Ta", "note": "Its charge is +1 at the core and +1 in the perfect crystal.", "r²SCAN": 0.9, "HSE06": 0.88, "dielectric-dependent r²SCAN hybrid": 0.92}, {"member": "W", "note": "Its charge is +1 at the core and +1 in the perfect crystal.", "r²SCAN": 1.07, "HSE06": 1.01, "dielectric-dependent r²SCAN hybrid": 1.06}], "agreement": {"margin": 0.03, "all methods": {"on_each_member's_sign": {"agree": 24, "disagree": 0}, "on_each_pair's_order": {"agree": 242, "disagree": 16, "too_close_to_tell": 18}}, "HSE06 against r²SCAN": {"on_each_member's_sign": {"agree": 24, "disagree": 0}, "on_each_pair's_order": {"agree": 243, "disagree": 15, "too_close_to_tell": 18}, "mean_difference": 0.0637, "mean_absolute_difference_as_percent_of_the_mean_size": 8.5, "mean_absolute_difference_in_changes_between_members_as_percent_of_their_mean_size": 17.7}, "dielectric-dependent r²SCAN hybrid against r²SCAN": {"on_each_member's_sign": {"agree": 24, "disagree": 0}, "on_each_pair's_order": {"agree": 252, "disagree": 8, "too_close_to_tell": 16}, "mean_difference": 0.0533, "mean_absolute_difference_as_percent_of_the_mean_size": 5.3, "mean_absolute_difference_in_changes_between_members_as_percent_of_their_mean_size": 10.9}}}]}